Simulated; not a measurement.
{"material": "amorphous Sc₀.₇Nb₀.₃O₁.₈ on Si", "family": "amorphous insulators on silicon, germanium and other cubic channels", "design": {"channel": "Si", "host": "Sc", "guest": "Nb", "share": 0.3, "nitrogen": 0}, "what": "band alignment of amorphous Sc₀.₇Nb₀.₃O₁.₈ and Si(001), as the mean of 10 stacks", "method": "A stack is periodic, with two abrupt interfaces on Si(001), and has no native oxide, interlayer or hydrogen. No fixed charge is added. The insulator has just enough extra anions to take the electrons of the faces' cut bonds. The insulator was melted and quenched between the faces by the learned potential PET-MAD, with every mass set to 25 u, under restraints that keep the channel whole, its back bonds free of anions, the anions apart and the film unpolarised. Then r²SCAN relaxed it for up to about eight steps at one k-point, with the channel's inner planes held, and lined up the two sides by the potentials at their atoms. The insulator's edges are medians over 6 cells of the glass alone, which PET-MAD quenched and r²SCAN relaxed. They are from PBE0 with 1/ε∞ of exact exchange, in one snapshot of PET-MAD's zero-point and 300 K vibrations. The channel's edges are HSE06's at r²SCAN's lattice, with the valence edge raised as spin–orbit coupling raises r²SCAN's. The code is our DFT code, but for the channel's lattice and spin–orbit shift and the glass's ε∞, which are VASP's. VASP is version 6.6.1, in our patched build r9 for the channel, and our patched build r10 for the permittivity. Stacks and cells of the glass are tested by their structures, with limits of our own, and those that fail are left out of the means. A stack fails if no chain of bonds leads through its insulator, if it holds a molecule of N₂, or if it partly crystallised. A cell of the glass fails for either of the last two reasons, and also counts as partly crystallised if neighbouring cations' bond-order vectors q₆ overlap by over 0.5 on average. One with a bond between two anions is also run in r²SCAN on 2×2×2 k-points, and fails unless it has a gap of at least 0.5 eV there. Any that fail several tests are counted under only one. The method's own check against measurements was made without these tests. In 4 of the 6 cells of the glass that count, the conduction edge passes over a different number of empty levels in the snapshot than at rest, so its shift with the vibrations is partly a change of level. PET-MAD gives forces in two ways, as the gradient of its energy and by a quicker direct prediction, which needn't agree with it. The glass alone was quenched with the gradient. The stacks, and the glasses in the method's own check against measurements, were quenched with the direct forces. On average, the middles of the stacks' films are 89% as dense as the glass. The optical permittivity is from r²SCAN in VASP.", "check_against_measurements": {"summary": "This method failed its check, against internal photoemission from one group on 12 channels and photoemission from seven groups on silicon. Between channels, a change in the insulator's conduction edge over the channel's valence edge was 0.68 eV off (root mean square), where 0.5 was allowed and predicting no change gives 0.70. A change of insulator was 0.69 eV off for electrons, against 0.64, and 0.87 for holes, against 0.92. Without silica, both were about twice as far off as predicting no change. Against internal photoemission, the conduction edges of insulators other than silica lay 0.5 eV too low on silicon, on average, and 0.5 eV too high on germanium. Barriers for holes were 0.7 eV too high on average, and Al₂O₃'s and HfO₂'s on silicon 0.9 to 2.3 eV too high. Nine of the alloy channels weren't compared, SiGe among them. The channel's gap, which the barrier for electrons subtracts, is unchecked, as are the density, the permittivity and the bonds.", "properties": {}}, "caveats": ["The potential feels no long-range field, and it sets where the ions near the interface end up, and so the interface's dipole. Melting eight pairs again in r²SCAN moved their mean barriers by up to 0.7 eV, and the standard errors leave that out.", "A stack has a gap if r²SCAN gives it over 0.3 eV at its one k-point. The others are averaged in, and the mean is unsound if they are the majority.", "By our own rule, a cell is partly crystallised if its cations' strongest Bragg peak is over half a perfect crystal's. Glassy ones have 0.15 to 0.4 of it, and some lie between.", "The hybrid's gaps of these glasses can miss those of real films by about 2 eV either way. Silica's is 9.9 eV against a measured 8.9 (Afanas'ev and Stesmans, 2000)."], "against_photoemission": "This very pair wasn't compared. In the check's Sc₂O₃ on Si, the insulator's conduction edge over the channel's valence edge is 0.33 eV below one group's measured value, and the barrier for holes is 0.51 eV above what follows from that group's gap of the insulator. This design may miss by another amount.", "percent_of_stacks_with_a_gap": 80.0, "channel_gap_ev": 1.117, "values": {"electron_barrier_ev": 0.415, "hole_barrier_ev": 3.68, "insulator_gap_ev": 5.212, "density_g_cm3": 4.023, "optical_permittivity": 4.321}, "standard_errors_of_sampling": {"electron_barrier_ev": 0.075, "hole_barrier_ev": 0.061, "insulator_gap_ev": 0.09, "density_g_cm3": 0.036, "optical_permittivity": 0.042}, "standard_deviation_between_stacks_ev": 0.148, "with_the_glass_edges_from": {"r2scan": {"electron_barrier_ev": -0.203, "hole_barrier_ev": 2.855}, "hse06": {"electron_barrier_ev": 0.211, "hole_barrier_ev": 3.527}, "dielectric_dependent_pbe0_at_rest": {"electron_barrier_ev": 0.506, "hole_barrier_ev": 3.828}}, "tests_of_the_structures": {"stacks": {"calculated": 10, "passed": 10}, "cells_of_the_glass": {"calculated": 6, "passed": 6}}, "definitions": "The barrier for holes is the channel's valence edge less the insulator's, and that for electrons is the insulator's conduction edge less the channel's. By our own rule, the glass's valence edge passes over one filled level for every 20 anions, which in oxides usually puts it 0.2 to 0.7 eV under the highest, and with nitrogen can put it further. Its conduction edge passes over up to as many empty levels that are spread over fewer than ten atoms.", "run_times": ["r²SCAN and HSE06 on the channel's crystal in our DFT code (8 atoms): 26 s on 16 vCPUs (Intel Xeon).", "melt and quench of the insulator on the channel with PET-MAD, 10 runs (216 atoms): 394 to 1,164 s each on 16 vCPUs (AMD EPYC, Intel Xeon).", "r²SCAN relaxation of the stack in our DFT code, 10 runs (216 atoms): 135 to 239 s each on 16 vCPUs (AMD EPYC, Intel Xeon).", "melt, quench and vibrations of the glass with PET-MAD, on its energy's gradient, 6 runs (101 atoms): 2,980 to 3,266 s each on 4 vCPUs (AMD EPYC).", "r²SCAN relaxation of the glass in our DFT code, 6 runs (101 atoms): 115 to 374 s each on 16 vCPUs (AMD EPYC, Intel Xeon).", "levels of the glass in our DFT code, once with HSE06 and twice with dielectric-dependent PBE0, 6 runs (101 atoms): 223 to 520 s each on 16 vCPUs (AMD EPYC, Intel Xeon)."]}